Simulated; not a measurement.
{"formula": "Sr2H3Br", "space_group": "P-3m1", "property": "electric field gradients and quadrupole couplings", "method": {"name": "r²SCAN", "program": "dft", "known_error": "In our tests on 74 crystals, 83 quadrupole couplings of various elements lay typically 10% from the measured ones, and within 25% four times in five, though small ones can be far off."}, "notes": ["The gradients are for atoms at rest. Vzz is the tensor's principal value of largest size. A coupling is the size of eQVzz/h, for the isotope's tabulated quadrupole moment Q (Stone, IAEA, INDC(NDS)-0833, 2021). A site's number counts its element's sites in the structure's order.", "Our tests had no ²H.", "The remaining notes are on the crystal's structure and ground state.", "The gap in r²SCAN is typically 20 to 30% too narrow, by our tests."], "structure": {"cell": {"a": 4.164, "c": 7.223}, "sites": [["Sr", "2d", "1/3", "2/3", 0.1913], ["H", "1a", 0, 0, 0], ["H", "2d", "1/3", "2/3", 0.8481], ["Br", "1b", 0, 0, 0.5]], "relaxed_in": "r²SCAN", "starting_structure": "a calculated one, made by putting other elements into a structure from the Materials Project or the Crystallography Open Database and relaxing it with the learned potential PET-OMat"}, "values": {"sites": {"Sr": {"Vzz_1e21_V_per_m2": 4.39, "asymmetry": 0.0, "isotope": "87Sr", "quadrupole_coupling_size_MHz": 32.4, "highest_NQR_line_MHz": 5.39}, "H1": {"Vzz_1e21_V_per_m2": -0.022, "asymmetry": 0.0, "isotope": "2H", "quadrupole_coupling_size_MHz": 0.0015, "highest_NQR_line_MHz": 0.0011}, "H2": {"Vzz_1e21_V_per_m2": -0.094, "asymmetry": 0.0, "isotope": "2H", "quadrupole_coupling_size_MHz": 0.0065, "highest_NQR_line_MHz": 0.0049}, "Br": {"Vzz_1e21_V_per_m2": 2.54, "asymmetry": 0.0, "Vzz_axis": "along c (towards a neighbouring H)", "isotope": "79Br", "quadrupole_coupling_size_MHz": 19.0, "highest_NQR_line_MHz": 9.48}}}, "ground_state": {"method": "r²SCAN", "program": "dft", "energy_above_hull_meV_per_atom": 5, "magnetic_order": "none"}, "notes_on_the_results": {"notes": ["By Löwdin's projections, Br's p orbital along the axis of Vzz holds 1.76 electrons, and the two across it 1.80 each on average. These counts move charge from anions to cations, so they compare only between sites with like neighbours, and to about 0.03 electron. In our tests an imbalance of under 0.2 electron followed the gradient poorly."]}, "run_times": {"this_property": ["r²SCAN single point with electric field gradients (6 atoms, 375 k-points): 6 s on 4 vCPUs (Intel Xeon).", "r²SCAN single point (6 atoms, 375 k-points): 9 s on 4 vCPUs (Intel Xeon).", "Together these used 60 vCPU-seconds."]}}